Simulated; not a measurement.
{"formula": "TmMn6Sn6", "space_group": "P6/mmm", "property": "orbital make-up of the electronic states", "method": {"name": "r²SCAN, with Löwdin's projections of the states", "program": "our DFT code", "known_error": "In our tests on 61 crystals, our DFT code and VASP agreed within 0.05 eV on a centre and 1 point on a share nine times in ten, but another choice of orbitals often changes a share by 10 to 60% of itself, and typically moves a centre by 0.1 eV, or by 0.3 for an early metal's d and 0.7 for a metal's p."}, "notes": ["Our DFT code projects the states on free atoms' orbitals, made orthogonal by Löwdin's method, and our own script averages over energy, so counts and shares are approximate.", "A shell's centre is the mean energy of the middle 80% of its filled states, over all its element's atoms, and its marks are the means around their 10% and 90% points. Its count includes its share of the bonds, so a formally empty shell has one too.", "Energies are from the Fermi level, and states are counted down to −12 eV, or −17 for Tm 5d, Sn 5s and Sn 5p. A shell may have gaps between its marks, so its centre is a mean and needn't be a level. Weight in a distant band can pull a mark far out, and the centre too.", "Densities of states are of both spins, and are converged to about 5%, except beside narrow peaks and in dips. Those at the Fermi level are averaged over about 0.1 eV, so beside a steep edge they take in its tail.", "The rest of the states lies in shells that aren't named, such as most elements' outer s, or in no orbital, as between the atoms. Most metals' empty p shells aren't projected on, so their neighbours' counts and shares take in part of that weight.", "The d shell of Tm is wide enough to take in part of the neighbours' states, so its weight in the filled states and at the Fermi level can be too high.", "These states are calculated without spin–orbit coupling, which would split Sn 5p.", "The remaining notes are on the crystal's structure and ground state.", "Tm is calculated as trivalent, with its 4f electrons held in the core, so their moment and levels are left out. Its PAW file is pslibrary's, regenerated with an added f projector that was set by agreement with VASP.", "The ground state's values with spin–orbit coupling are our DFT code's without it, plus the changes that VASP finds in r²SCAN, since our DFT code can't add it with our PAW files that hold 4f electrons in the core.", "r²SCAN can give a metal moments that are too large, or that the real one lacks, and can choose the wrong order.", "r²SCAN's large moments on Mn made several metals' volumes over 5% too large in our tests."], "caution": "The crystal's structure or ground state is in some doubt; see the notes after the results.", "structure": {"cell": {"a": 5.624, "c": 9.071}, "sites": [["Tm", "1a", 0, 0, 0], ["Mn", "6i", 0.5, 0, 0.2467], ["Sn", "2c", "1/3", "2/3", 0], ["Sn", "2d", "1/3", "2/3", 0.5], ["Sn", "2e", 0, 0, 0.3372]], "relaxed_in": "r²SCAN", "starting_structure": "a calculated one from the Materials Project"}, "values": {"filled_shells": {"Tm 5d": {"electrons_per_atom": 2.3, "centre_eV": -2.65, "lower_mark_eV": -7.5, "upper_mark_eV": -0.4}, "Mn 3d": {"electrons_per_atom": 5.7, "centre_eV": -2.76, "lower_mark_eV": -4.2, "upper_mark_eV": -0.8}, "Sn 5s": {"electrons_per_atom": 1.5, "centre_eV": -7.71, "lower_mark_eV": -10.2, "upper_mark_eV": -3.0}, "Sn 5p": {"electrons_per_atom": 3.0, "centre_eV": -3.29, "lower_mark_eV": -7.0, "upper_mark_eV": -0.8}}, "states_at_the_fermi_level_per_eV_per_atom": 0.51, "mean_states_per_eV_per_atom_in_ranges_from_the_fermi_level": {"−1.5 to 0 eV": 0.6, "−0.3 to 0 eV": 0.68, "0 to 0.3 eV": 0.57, "0 to 1.5 eV": 0.6}, "shares_at_the_fermi_level_percent": {"Mn 3d": 59, "Sn 5p": 23, "Tm 5d": 8, "Sn 5s": 2, "the rest": 8}, "states_at_the_fermi_level_per_eV_per_atom_of_its_element": {"Tm 5d": 0.53, "Mn 3d": 0.66, "Sn 5s": 0.024, "Sn 5p": 0.25}}, "ground_state": {"method": "r²SCAN", "program": "our DFT code", "energy_above_hull_meV_per_atom": 0, "magnetic_order_without_4f_moments": "antiferromagnetic"}, "notes_on_the_results": {"notes": ["Within 1.5 eV of the Fermi level the density of states, per eV and atom and averaged over about 0.1 eV, is highest (0.79) at the upper end of that range. Within 1.5 eV of the Fermi level it is lowest (0.47) at +0.70 eV.", "The remaining notes are on the crystal's structure and ground state.", "In its magnetic order, a distortion strains the crystal by up to 0.5% and shifts atoms by up to 0.03 Å, which is averaged out in the structure that is given."]}, "run_times": {"this_property": ["Our DFT code, r²SCAN single point with density of states (26 atoms, 196 k-points, 1,152-point k-mesh for the density of states, spin-polarised): 11 min on 16 vCPUs (AMD EPYC)."]}}